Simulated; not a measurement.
{"material": "amorphous Ge₂₇Te₃₈Se₃₅", "nominal_atomic_percent": {"Ge": 27.0, "Se": 35.0, "Te": 38.0}, "how_its_cells_were_made": "A learned potential (a NEP) cooled 6 melts of about 100 atoms (starting temperature 1200 K) at 0.7 K/ps, under 0.3 GPa, and another, PET-MAD, annealed them. VASP, in r²SCAN+rVV10 without spin, then relaxed each glass's atoms and volume at 0 K. The melts were cooled under a load, which was chosen to bring six trial glasses near their measured densities. So fast a quench leaves more disorder than a real glass has, and the composition may really crystallise or unmix.", "cell": "Number 6 of 6. One cell's values scatter about the glass's.", "atoms_in_the_cell": {"Ge": 27, "Se": 35, "Te": 38}, "structure": {"method": "A learned potential's quench, last relaxed in r²SCAN+rVV10 by our DFT code.", "cubic_cell_side_angstrom": 14.779, "positions_angstrom": {"Ge": [[6.16, 0.22, 6.2], [6.81, 5.85, 7.28], [13.91, 10.22, 12.23], [1.94, 9.26, 4.77], [13.94, 7.3, 6.81], [0.63, 14.17, 7.51], [8.37, 10.37, 10.94], [12.37, 8.34, 10.22], [9.5, 1.63, 7.16], [9.32, 8.32, 8.05], [2.71, 1.71, 4.6], [8.5, 9.9, 14.59], [3.83, 5.82, 13.51], [0.75, 10.78, 8.97], [1.64, 4.22, 1.08], [11.52, 2.58, 13.91], [12.71, 9.13, 4.14], [5.9, 11.47, 2.06], [13.03, 1.87, 8.48], [13.87, 9.92, 0.94], [5.49, 4.93, 10.33], [9.6, 0.51, 3.95], [5.07, 8.62, 11.33], [2.39, 1.98, 0.28], [9.25, 13.04, 1.17], [10.25, 7.25, 6.0], [8.81, 2.99, 1.23]], "Se": [[10.94, 14.28, 2.31], [13.26, 11.09, 2.95], [9.85, 10.79, 1.53], [13.71, 7.24, 3.1], [7.65, 4.9, 9.34], [10.32, 8.83, 4.2], [3.64, 12.31, 2.12], [10.33, 7.16, 9.9], [1.51, 13.13, 9.42], [7.41, 8.24, 11.41], [6.27, 10.75, 14.6], [14.38, 3.14, 6.93], [7.9, 1.95, 3.16], [9.93, 10.55, 12.72], [1.86, 4.96, 12.39], [13.25, 0.93, 13.96], [12.92, 8.03, 12.53], [7.27, 2.32, 6.59], [1.37, 0.28, 1.64], [13.04, 14.4, 7.67], [5.74, 4.61, 12.68], [7.19, 13.53, 2.31], [4.27, 3.15, 9.36], [1.35, 9.17, 0.85], [11.01, 1.76, 5.31], [12.11, 5.83, 6.38], [13.37, 9.56, 6.39], [13.34, 11.57, 14.1], [3.67, 5.51, 1.1], [6.99, 8.2, 7.65], [4.19, 8.14, 13.52], [14.37, 1.83, 10.45], [9.32, 10.61, 8.71], [7.03, 4.61, 1.33], [4.66, 0.02, 4.4]], "Te": [[9.53, 13.72, 13.45], [3.93, 6.92, 9.69], [8.42, 6.55, 2.24], [9.21, 4.75, 12.45], [4.73, 14.3, 8.31], [1.6, 10.25, 11.55], [12.37, 7.77, 0.94], [4.88, 1.8, 1.0], [10.68, 2.88, 9.1], [11.87, 4.3, 12.0], [8.82, 7.33, 14.4], [0.43, 3.86, 3.39], [1.23, 6.65, 5.42], [9.38, 13.94, 7.88], [1.8, 1.84, 7.38], [6.29, 9.94, 4.15], [12.93, 0.03, 11.59], [5.76, 1.24, 10.21], [11.25, 3.87, 1.43], [4.27, 5.58, 6.62], [4.22, 8.31, 3.49], [3.02, 9.75, 7.25], [14.04, 1.61, 2.24], [8.25, 13.37, 5.4], [8.61, 5.28, 5.44], [2.44, 11.39, 0.07], [3.6, 12.14, 5.91], [12.46, 10.98, 10.17], [4.5, 3.76, 4.54], [6.77, 12.36, 11.34], [0.15, 5.55, 14.22], [14.53, 7.19, 9.31], [1.01, 12.88, 5.3], [5.65, 14.56, 14.01], [2.39, 1.69, 12.48], [3.29, 13.88, 12.77], [4.72, 10.94, 10.19], [8.94, 1.79, 13.46]]}}, "density": {"method": "The volume that VASP's r²SCAN+rVV10 gave after the learned potential's quench.", "known_error": "It was about 4% under the measured density in 32 chalcogenide glasses and films.", "g_per_cm3": 4.93}, "thermal_conductivity": {"method": "Calculated by the harmonic theory of Allen and Feldman, in r²SCAN+rVV10 without spin, by our plane-wave PAW DFT code. That relaxed the cell's atoms again at its volume, to 0.003 eV/Å, and found its force constants by perturbation theory, at 300 eV and Γ. They were interpolated to 4×4×4 wavevectors, with the long-ranged forces of the Born charges. A mode's diffusivity sums its couplings to the others by the heat flux, and we gave that sum's delta function a Gaussian's standard deviation of 0.33 meV, which is four spacings of the lower half of the modes. The modes have Bose–Einstein statistics, and the structure is frozen at every temperature. Anharmonicity, the long free paths of sound waves, any electrons' heat and a film's interfaces are left out.", "known_error": "It usually reads low, and it failed its check on changes. For about 35 chalcogenide glasses and films at room temperature, it gave a median of about 0.75 of the measured value, and 0.6 to 1.15 for eight in ten. Most bulk selenides read about 0.7, as did Ge₂Sb₂Te₅, the best-measured film, while one laboratory's films and two Te-rich glasses mostly read high. It followed the changes among bulk Ge–Ga–Se glasses, but among like tellurides it did worse than assuming none. Other temperatures are unchecked, and many such glasses soften or crystallise below 600 K.", "at_300_k_w_per_m_k": 0.131, "along_x_y_and_z_at_300_k_w_per_m_k": [0.129, 0.116, 0.146], "by_temperature_w_per_m_k": {"100 K": 0.121, "150 K": 0.126, "200 K": 0.129, "250 K": 0.13, "300 K": 0.131, "400 K": 0.131, "500 K": 0.132, "600 K": 0.132}}, "dielectric_response": {"method": "Perturbation theory in r²SCAN+rVV10 by our DFT code, on one shifted k-point, with the ions' part from the harmonic modes at Γ. One soft mode can dominate that part in a cell.", "known_error": "These weren't checked against measurements, and defect levels in a quenched cell's gap can inflate them. In 99 chalcogenide cells the electronic constant was a median 6% above that of a method in VASP, and the static one 9%. In this cell, the program warned that the k-points may be too few for this response.", "electronic_dielectric_constant": 10.8, "static_dielectric_constant": 16.3, "mean_born_charges_e": {"Ge": 2.29, "Se": -1.38, "Te": -0.36}}, "run_times": ["r²SCAN+rVV10 relaxation, perturbation theory with a field and Allen–Feldman sums in our DFT code (100 atoms): 1,298 s on 16 vCPUs (AMD EPYC)."]}